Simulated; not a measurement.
{"formula": "Ba3As2P4O16", "space_group": "C2/c", "property": "point defect", "of": {"defect": "C on O's site", "site": ["O", "8f", 0.1647, 0.4337, 0.339]}, "method": {"name": "HSE06 supercell at one k-point, with the atoms held where r²SCAN left them after a search in PBEsol, and corrected for its size", "program": "VASP 6.6.1, with our DFT code for the band gap and the permittivities, and pydefect 0.10.1 for the correction"}, "notes": ["Only the nearest neighbours are listed, so longer bonds may be left out.", "The remaining notes are on the crystal's structure and ground state.", "The gap in r²SCAN is typically 20 to 30% too narrow, by our tests."], "caution": "Some of these results are doubtful; see the notes after them.", "structure": {"cell": {"a": 20.761, "b": 8.51, "c": 8.934, "beta": 107.73}, "sites": [["Ba", "4e", 0, 0.0321, 0.25], ["Ba", "8f", 0.2125, 0.0695, 0.7742], ["As", "8f", 0.0946, 0.4818, 0.6779], ["P", "8f", 0.1185, 0.2011, 0.0099], ["P", "8f", 0.1413, 0.3057, 0.4436], ["O", "8f", 0.0657, 0.2972, 0.3834], ["O", "8f", 0.0838, 0.07, 0.072], ["O", "8f", 0.0844, 0.3641, 0.0389], ["O", "8f", 0.1027, 0.1924, 0.8319], ["O", "8f", 0.163, 0.381, 0.6169], ["O", "8f", 0.1647, 0.4337, 0.339], ["O", "8f", 0.1823, 0.1588, 0.4561], ["O", "8f", 0.1945, 0.2054, 0.0928]], "relaxed_in": "r²SCAN", "starting_structure": "a guess, made by putting other elements into another crystal's structure, and relaxing or resizing it with learned potentials"}, "values": {"host_band_gap_eV": 6.17, "stable_charges": [2, 1, 0, -1, -2], "transition_levels": [{"charges": "+2/+1", "above_valence_band_eV": 1.63, "below_conduction_band_eV": 4.54}, {"charges": "+1/0", "above_valence_band_eV": 2.56, "below_conduction_band_eV": 3.61}, {"charges": "0/-1", "above_valence_band_eV": 3.58, "below_conduction_band_eV": 2.58}, {"charges": "-1/-2", "above_valence_band_eV": 4.03, "below_conduction_band_eV": 2.14}]}, "ground_state": {"method": "r²SCAN", "program": "our DFT code", "energy_above_hull_meV_per_atom": 0, "magnetic_order": "none"}, "notes_on_the_results": {"notes": ["Charges from +2 to −2 were calculated, in a supercell of 100 atoms whose images lie 11.2 Å apart. There, at one mean-value k-point, away from Γ, VASP relaxed 18 defect structures with PBEsol, and then, with r²SCAN, the best at each charge that the defect held. A relaxation stops, often at its first step in the second functional, once it is predicted to gain under 4 meV more in the first or 8 meV in the second, and that gain is counted. One that runs out of steps may have up to 50 meV left. The size correction (after Kumagai and Oba) uses a static permittivity of 7.0 to 10.0 by axis. Of three sites it is on the one that is lowest at a charge of −2, by 2.47 and 3.40 eV in PBEsol. Its other charges were started only there, and on another site its levels may differ. Of the eight sites that O has, only three were calculated.", "VASP then ran HSE06 on five of the defect's structures and on the perfect cell, with the atoms held. Those are the states that were stable in r²SCAN or might become so, and the hybrid hasn't tested any other charge. The valence-band top is the perfect cell's highest level, moved by r²SCAN's step from its k-point to the true top, and the gap of 6.2 eV is HSE06's by our DFT code.", "As the Fermi level rises through the gap, the defect's charge goes from +2 to +1, then 0, then −1, then −2. (+2/+1) lies 1.63 eV above the valence-band top and 4.54 eV below the conduction-band bottom. (+1/0) lies 2.56 eV above the valence-band top and 3.61 eV below the conduction-band bottom. (0/−1) lies 3.58 eV above the valence-band top and 2.58 eV below the conduction-band bottom. (−1/−2) lies 4.03 eV above the valence-band top and 2.14 eV below the conduction-band bottom.", "Counting from the valence-band top, the study from r²SCAN's energies, in the same gap, has (+2/+1) at 1.43 eV; (+1/0) at 2.61 eV; (0/−1) at 3.29 eV; (−1/−2) at 4.05 eV.", "At a charge of −2, it has 1 P at 1.65 Å and 1 As at 1.78 Å, where O had 1 P at 1.60 Å and 1 As at 1.85 Å. At a charge of −1, with one unpaired electron and 71% of the atoms' spin on one C, it has 1 P at 1.71 Å and 1 As at 1.86 Å, where O had 1 P at 1.60 Å and 1 As at 1.85 Å. At a charge of 0, it has 1 O at 1.49 Å, 1 P at 1.73 Å and 1 As at 1.89 Å, where O had 1 P at 1.60 Å and 1 As at 1.85 Å, and lies 0.6 Å off the site, and one O atom has moved 1.2 Å towards the defect's site. At a charge of +1, with one unpaired electron and 67% of the atoms' spin on one C, it has 1 O at 1.41 Å, 1 P at 1.79 Å and 1 As at 2.00 Å, where O had 1 P at 1.60 Å and 1 As at 1.85 Å, and lies 0.7 Å off the site, and one O atom has moved 1.4 Å towards the defect's site. At a charge of +2, it has 2 O at 1.40 to 1.60 Å, 1 P at 1.76 Å and 1 As at 2.03 Å, where O had 1 P at 1.60 Å and 1 As at 1.85 Å, and lies 1.0 Å off the site, and one O atom has moved 1.4 Å towards the defect's site.", "In the study in r²SCAN, the last electron at a charge of −2 is bound hardly more deeply, if at all, than one that traps itself in the perfect crystal, which gains 2.13 eV with its self-interaction avoided. So it may belong or pass to the host, and that charge may not be stable. HSE06 often makes so wide a gap too narrow, by a few tenths of an eV or, in the widest, by over 2 eV, so levels may lie further from one edge or both than is given, and one just inside the true gap may be missed."], "on_the_method": {"known_error": "Only two deep acceptors' levels were checked, which were 0.06 and 0.13 eV deeper than measured."}}, "run_times": {"this_property": ["Our DFT code, r²SCAN single point (50 atoms, 15 k-points): 16 s on 16 vCPUs (Intel Xeon).", "Our DFT code, HSE06 single point with band energies (50 atoms, 9 k-points, bands at 3 k-points): 8.6 min on 16 vCPUs (Intel Xeon).", "Our DFT code, r²SCAN single point with band energies (50 atoms, 36 k-points, bands at 4 k-points): 11 s on 16 vCPUs (AMD EPYC).", "Our DFT code, r²SCAN DFPT Γ-point phonons, permittivity and Born charges with their ground state (50 atoms, 15 k-points, further k-points of its own for the field's response): 4.7 min on 16 vCPUs (Intel Xeon).", "pydefect, finite-size charge corrections, 23 runs: 2 to 4 s each on 4 vCPUs (AMD EPYC), summing to 55 s.", "Its runs, timed or not, include those on the perfect crystal, and the semilocal search for the defect's structures."]}}